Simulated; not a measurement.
{"formula": "SrRh2SnBi", "space_group": "P4/nmm", "property": "orbital make-up of the electronic states", "method": {"name": "r²SCAN, with Löwdin's projections of the states", "program": "our DFT code", "known_error": "In our tests on 61 crystals, our DFT code and VASP agreed within 0.05 eV on a centre and 1 point on a share nine times in ten, but another choice of orbitals often changes a share by 10 to 60% of itself, and typically moves a centre by 0.1 eV, or by 0.3 for an early metal's d and 0.7 for a metal's p."}, "notes": ["Our DFT code projects the states on free atoms' orbitals, made orthogonal by Löwdin's method, and our own script averages over energy, so counts and shares are approximate.", "A shell's centre is the mean energy of the middle 80% of its filled states, over all its element's atoms, and its marks are the means around their 10% and 90% points. Its count includes its share of the bonds, so a formally empty shell has one too.", "Energies are from the Fermi level, and states are counted down to −12 eV, or −17 for Sn 5s, Sn 5p, Bi 6s and Bi 6p. A shell may have gaps between its marks, so its centre is a mean and needn't be a level. Weight in a distant band can pull a mark far out, and the centre too.", "Densities of states are of both spins, and are converged to about 5%, except beside narrow peaks and in dips. Those at the Fermi level are averaged over about 0.1 eV, so beside a steep edge they take in its tail.", "The rest of the states lies in shells that aren't named, such as most elements' outer s, or in no orbital, as between the atoms. Most metals' empty p shells aren't projected on, so their neighbours' counts and shares take in part of that weight.", "The empty d shell of Sr is projected on for the shares, and not for the counts.", "The d shell of Sr is wide enough to take in part of the neighbours' states, so its weight at the Fermi level can be too high.", "These states are calculated without spin–orbit coupling, which would split Bi 6p and Sn 5p."], "values": {"filled_shells": {"Rh 4d": {"electrons_per_atom": 8.6, "centre_eV": -2.33, "lower_mark_eV": -4.0, "upper_mark_eV": -1.1}, "Sn 5s": {"electrons_per_atom": 1.4, "centre_eV": -7.74, "lower_mark_eV": -9.7, "upper_mark_eV": -3.2}, "Sn 5p": {"electrons_per_atom": 2.8, "centre_eV": -3.05, "lower_mark_eV": null, "upper_mark_eV": -0.4}, "Bi 6s": {"electrons_per_atom": 1.7, "centre_eV": -11.63, "lower_mark_eV": -12.0, "upper_mark_eV": -8.3}, "Bi 6p": {"electrons_per_atom": 3.5, "centre_eV": -3.55, "lower_mark_eV": -4.8, "upper_mark_eV": -0.9}}, "states_at_the_fermi_level_per_eV_per_atom": 0.67, "mean_states_per_eV_per_atom_in_ranges_from_the_fermi_level": {"−1.5 to 0 eV": 0.61, "−0.3 to 0 eV": 0.66, "0 to 0.3 eV": 0.7, "0 to 1.5 eV": 0.48}, "shares_at_the_fermi_level_percent": {"Rh 4d": 46, "Sn 5p": 17, "Sr 4d": 15, "Bi 6p": 14, "Sn 5s": 1, "Bi 6s": 1, "the rest": 6}, "states_at_the_fermi_level_per_eV_per_atom_of_its_element": {"Sr 4d": 0.49, "Rh 4d": 0.77, "Sn 5s": 0.039, "Sn 5p": 0.56, "Bi 6s": 0.031, "Bi 6p": 0.47}}, "structure": {"origin_choice": 2, "cell": {"a": 4.523, "c": 11.211}, "sites": [["Sr", "2c", 0.25, 0.25, 0.2539], ["Rh", "2a", 0.75, 0.25, 0], ["Rh", "2c", 0.25, 0.25, 0.6251], ["Sn", "2b", 0.75, 0.25, 0.5], ["Bi", "2c", 0.25, 0.25, 0.8668]], "relaxed_in": "r²SCAN", "starting_structure": "a calculated one from the Open Quantum Materials Database"}, "ground_state": {"method": "r²SCAN", "program": "our DFT code", "energy_above_hull_meV_per_atom": 56, "magnetic_order": "none"}, "notes_on_the_results": {"notes": ["Part of Sn 5p lies far down, among the s bands, which pull its lower mark down to −6.5 eV, so that isn't given as a value.", "Within 1.5 eV of the Fermi level the density of states, per eV and atom and averaged over about 0.1 eV, is highest (1.26) at the lower end of that range. Within 1.5 eV of the Fermi level it is lowest (0.28) at the upper end of that range."]}, "run_times": {"this_property": ["Our DFT code, r²SCAN single point with density of states, 2 runs (10 atoms, 256 k-points, 1,350-point k-mesh for the density of states): 24 s each on 16 vCPUs (AMD EPYC).", "Of these, the runs added for the analysis of the shells (methods run: r²SCAN) used 6.4 vCPU-minutes.", "Of these, the runs added for the analysis of the Fermi level (methods run: r²SCAN) used 6.4 vCPU-minutes.", "A calculation may also rest on runs that weren't added for it."]}}